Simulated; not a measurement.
{"formula": "Pt2FeGe", "space_group": "Fmmm", "property": "altermagnetism and spin splitting", "method": {"name": "r²SCAN", "program": "dft", "known_error": "Its classing of a given order agreed with a second analysis for all 137 antiferromagnets in our tests, so it is as sure as the calculated order and structure."}, "notes": ["The values leave out spin–orbit coupling.", "The remaining notes are on the crystal's structure and ground state.", "r²SCAN puts the magnetic metals Cr, Fe and Co too low in energy beside many of their compounds, so one that has been made can seem unstable, most of all where that element is among its competing phases.", "r²SCAN can give a metal moments that are too large, or that the real one lacks, and can choose the wrong order."], "values": {"is_altermagnet": false, "largest_spin_moment_within_a_sphere_μB": 3.0}, "structure": {"cell": {"a": 7.275, "b": 7.724, "c": 8.272}, "sites": [["Pt", "8f", 0.25, 0.25, 0.25], ["Pt", "8h", 0, 0.1956, 0], ["Fe", "8g", 0.3274, 0, 0], ["Ge", "8i", 0, 0, 0.2408]], "relaxed_in": "r²SCAN", "starting_structure": "a calculated one from the Alexandria database"}, "ground_state": {"method": "r²SCAN", "program": "dft", "energy_above_hull_meV_per_atom": 121, "magnetic_order": "antiferromagnetic"}, "notes_on_the_results": {"notes": ["In the calculated order, spins are parallel out to 2.51 Å, and opposed in all of the Fe–Fe pairs at 4.02 Å and in none at 4.29 Å. The real crystal's pattern can be another.", "It isn't an altermagnet, since a translation takes one spin's atoms to the other's, which makes the two spins' bands the same at every k-point. None of the orders that were searched is one."]}}